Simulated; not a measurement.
{"formula": "CaTiN2", "space_group": "P4/nmm", "property": "band gap", "method": {"name": "HSE06, without phonons or spin–orbit coupling, but for the values that name the coupling", "program": "dft", "known_error": "In our tests on 150 semiconductors to which it gave 1 to 4 eV, HSE06 missed the measured gap by 0.3 eV on average, and was up to about 1 eV too narrow in ionic ones."}, "notes": ["The remaining notes are on the crystal's structure and ground state.", "A measured crystal that otherwise matches it is reported with a distortion to a lower symmetry, which the calculated one lacks."], "structure": {"origin_choice": 2, "cell": {"a": 3.779, "c": 7.528}, "sites": [["Ca", "2c", 0.25, 0.25, 0.3501], ["Ti", "2c", 0.25, 0.25, 0.9076], ["N", "2a", 0.75, 0.25, 0], ["N", "2c", 0.25, 0.25, 0.6638]], "relaxed_in": "r²SCAN", "starting_structure": "a calculated one from the Alexandria database"}, "values": {"band_gap_eV": 1.94, "gap_type": "direct", "valence_top_at": "Γ", "conduction_bottom_at": "Γ", "least_direct_gap_eV": 1.94, "band_gap_with_spin_orbit_eV": 1.92}, "ground_state": {"method": "r²SCAN", "program": "dft", "energy_above_hull_meV_per_atom": 0, "band_gap_eV": 1.18, "magnetic_order": "none"}, "notes_on_the_results": {"notes": ["The gap with spin–orbit coupling is HSE06's, less the 0.02 eV that the coupling takes from the gap in r²SCAN on this structure."]}, "run_times": {"this_property": ["HSE06 single point with band energies (8 atoms, 128 k-points, bands at 3 k-points): 13 s on 16 vCPUs (AMD EPYC).", "r²SCAN+SOC single point with band energies (8 atoms, 100 k-points, with a search for the band edges over many further k-points): 8 s on 16 vCPUs (AMD EPYC).", "Together these used 5.6 vCPU-minutes.", "Of these, the runs added for a study of the band edges with spin–orbit coupling (methods run: r²SCAN+SOC) used 2.1 vCPU-minutes.", "A calculation may also rest on runs that weren't added for it."]}}